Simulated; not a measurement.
{"material": "amorphous SiO₂/largely crystalline HfO₂ with an oxide layer of 50% Ce and 50% Po", "family": "dipole layers between amorphous silica and largely crystalline hafnia", "design": {"dopant": "Ce", "codopant": "Po", "share": 50}, "added_cations_1e14_per_cm2": {"Ce": 3.63, "Po": 3.63}, "method": "Learned potentials made this structure. NEP89 quenched the two films, and PET-MAD relaxed them, and then, with every mass set to 25 u, melted the middle of the stack at 5000 K, held it at 3200 K for 4.5 ps, cooled it to 1400 K in 9 ps and then to 100 K, and relaxed it. r²SCAN at 500 eV (PAW, Γ point, dipole correction) then relaxed it for up to 12 steps, towards 0.12 eV/Å. Atoms tagged 0 stayed where the potentials put them, and those tagged 2 moved as one body. The undoped stacks' and crystalline oxides' values were calculated beforehand in the DFT code, with the same PAW files. A threshold shift is the vacuum step of a blank, which is the same stack with a layer of HfO₂, less this stack's.", "check_against_measurements": "This method missed its check: for six elements, differences between mean shifts were 0.32 V off, where 0.25 was allowed and predicting no change gives 0.44. That supports a large change's direction, and not its size. The other quantities are unchecked. No measured shift was compared for Ce. No measured shift was compared for Po.", "limits": "There is no silicon channel, gate metal or fixed charge, and the layer was put at the interface by hand. The potentials have no explicit long-range electrostatics. PET-MAD's energies favour large dipoles more than r²SCAN's do, so it probably exaggerates differences between layers. The slab's free faces can set its gap. The melt's height is fixed by an assumed volume for each oxide, which the added thickness mostly repeats.", "note": "This is one small glass. Its step scatters from glass to glass by 0.6 to 1.2 V, depending on the layer, so only the mean of many is a prediction. A state's shares are as the DFT code divides it among the atoms, and another division would give other shares.", "zero_of_the_shifts": "The blank only adds HfO₂ to HfO₂, which should shift nothing, yet its vacuum step lies 0.26 ± 0.05 V from that of the stack with no layer, for an unknown cause. So the zero of these shifts is unsure by about that much, and those from the blank were mostly more negative than the measured ones.", "threshold_shift_of_all_cells_V": {"mean": -0.741, "standard_error": 0.06, "cells": 122, "mean_from_the_stack_with_no_layer": -0.474}, "r2SCAN": {"vacuum_step_hafnia_less_silica_eV": -0.822, "slab_gap_eV": 1.859, "highest_filled_state_shares": {"O": 0.92, "Si": 0.0, "Hf": 0.03, "Ce": 0.04, "Po": 0.0}, "lowest_empty_state_shares": {"O": 0.04, "Si": 0.0, "Hf": 0.0, "Ce": 0.96, "Po": 0.0}, "threshold_shift_V": -0.185, "largest_force_left_eV_per_angstrom": 0.062, "dopants": {"Ce": {"effective_coordination_number": 5.26, "oxygen_bond_angstrom": 2.264, "share_of_its_oxygens_on_Si": 0.37, "share_of_its_oxygens_on_Hf": 0.63}, "Po": {"effective_coordination_number": 3.62, "oxygen_bond_angstrom": 2.072, "share_of_its_oxygens_on_Si": 0.69, "share_of_its_oxygens_on_Hf": 0.0}}, "Si_O_Si_bridges": 38, "oxygens_on_one_Si": 20, "O_O_bonds": 0}, "structure_from_the_learned_potentials": {"cell_angstrom": [10.5, 10.5, 30.0], "elements": "O Si O Si O O O O O O Si O Si O O O O Si O Si O O O Si O O Si O O O O Si Si Si O O Si O Si O O O O O O O Si Si Si O Si O Si Si O Si O O O O Si O Si Si O O O O O O Si O O Hf O O Hf Hf Hf Hf O Hf O O Hf O Hf Hf Hf Hf O Hf O O O Hf O O Hf Hf O O O O O O O O O O O Hf Hf O O O O O Hf O Hf Hf O Hf Hf O O O Hf O O O O O O O Hf O O O O O O O O O O O O Ce O O O Po Ce O O Ce O Po O O Po O O Ce O Po", "tags": "011100111010010010100100011001100000111000110001110100000111101111111011211212222112122221111221122112222122121211212221211211122221121111121211111111111111111111111111", "positions_angstrom": [[3.092, 1.121, 7.77], [0.54, 9.462, 10.305], [5.332, 5.796, 9.979], [5.375, 5.283, 15.795], [2.183, 6.984, 5.978], [3.866, 6.94, 8.019], [1.693, 2.079, 9.93], [10.022, 8.38, 9.663], [1.218, 8.815, 11.596], [9.058, 6.115, 8.688], [1.795, 8.159, 12.938], [5.565, 9.463, 7.611], [1.804, 0.98, 8.735], [0.253, 6.118, 10.74], [3.583, 2.873, 5.956], [0.832, 9.074, 6.617], [7.579, 4.532, 10.25], [8.568, 6.41, 7.177], [1.795, 10.012, 9.449], [7.041, 9.083, 8.173], [3.903, 4.361, 8.252], [1.904, 6.518, 12.698], [1.005, 6.893, 8.29], [4.42, 4.039, 6.738], [9.868, 6.897, 6.288], [4.481, 6.613, 15.917], [1.038, 3.498, 16.04], [9.535, 0.22, 5.609], [8.294, 2.97, 8.238], [4.764, 9.874, 15.09], [2.757, 0.929, 17.017], [8.001, 0.454, 6.142], [0.483, 0.132, 6.344], [3.167, 1.306, 6.164], [6.786, 10.088, 5.404], [8.024, 4.979, 6.554], [3.834, 10.11, 13.727], [6.986, 6.269, 12.121], [9.185, 1.112, 11.559], [7.524, 7.674, 7.419], [7.779, 2.079, 5.963], [0.487, 0.898, 7.79], [6.997, 9.036, 9.776], [1.573, 4.059, 11.707], [7.997, 10.326, 7.671], [5.934, 3.531, 6.945], [3.774, 6.914, 6.374], [8.521, 3.344, 9.775], [0.73, 2.913, 10.948], [9.992, 0.134, 10.588], [7.532, 3.424, 6.887], [2.596, 0.506, 14.275], [3.947, 5.738, 9.126], [5.308, 9.598, 6.014], [4.627, 8.132, 5.663], [0.841, 7.464, 6.766], [4.285, 0.281, 5.597], [8.151, 2.03, 10.684], [8.037, 7.014, 18.722], [10.364, 6.314, 18.666], [9.074, 6.314, 17.616], [4.343, 5.45, 5.91], [10.322, 6.823, 9.376], [6.362, 5.207, 11.082], [10.1, 3.595, 9.999], [0.247, 10.141, 17.652], [6.233, 1.827, 14.63], [2.793, 5.866, 10.234], [8.331, 4.942, 17.391], [1.712, 0.873, 5.532], [1.673, 5.628, 11.35], [5.142, 8.483, 20.84], [3.76, 3.08, 22.59], [6.379, 8.299, 19.198], [4.961, 0.993, 20.146], [8.96, 8.326, 24.544], [4.316, 8.455, 16.584], [10.257, 3.075, 24.172], [2.346, 8.328, 23.072], [5.009, 3.076, 24.174], [6.481, 10.076, 22.782], [6.605, 1.489, 19.127], [0.141, 3.18, 18.976], [9.009, 6.575, 22.587], [9.014, 10.064, 20.493], [8.96, 1.328, 24.544], [10.257, 6.575, 24.172], [10.258, 10.075, 24.173], [7.594, 1.326, 23.069], [1.393, 4.772, 19.137], [2.527, 8.25, 20.951], [3.819, 2.872, 20.465], [5.96, 1.187, 17.272], [9.009, 10.075, 22.587], [3.711, 8.329, 24.548], [6.794, 4.748, 18.769], [2.146, 10.239, 19.255], [3.711, 4.832, 24.548], [2.345, 4.829, 23.073], [3.88, 6.771, 20.436], [9.598, 7.154, 16.345], [0.901, 4.826, 24.595], [3.711, 1.329, 24.547], [8.961, 4.827, 24.545], [1.232, 6.578, 22.784], [5.58, 3.364, 19.662], [9.011, 3.076, 22.586], [6.154, 8.325, 24.592], [4.885, 4.069, 14.73], [6.482, 3.075, 22.784], [2.52, 3.216, 15.453], [5.008, 10.075, 24.174], [1.162, 1.426, 18.525], [7.814, 8.229, 20.958], [6.153, 1.326, 24.595], [2.261, 8.656, 16.544], [1.232, 3.076, 22.785], [1.232, 10.078, 22.784], [7.595, 4.826, 23.069], [10.256, 1.079, 20.106], [2.344, 1.327, 23.073], [9.266, 6.611, 20.509], [2.939, 4.803, 20.833], [7.594, 8.326, 23.069], [3.699, 9.974, 20.482], [0.022, 4.934, 20.749], [4.215, 8.686, 18.628], [3.76, 10.077, 22.589], [5.008, 6.575, 24.173], [6.481, 6.575, 22.782], [3.76, 6.579, 22.588], [7.921, 4.915, 20.72], [7.842, 1.378, 20.981], [0.903, 8.326, 24.596], [0.479, 2.082, 16.631], [2.622, 1.336, 21.051], [9.281, 3.075, 20.417], [6.282, 8.684, 17.136], [9.302, 6.208, 13.574], [0.903, 1.325, 24.596], [2.562, 6.49, 18.916], [6.153, 4.825, 24.594], [5.603, 6.323, 19.436], [10.258, 8.458, 20.22], [1.185, 4.758, 17.064], [6.817, 5.493, 15.052], [5.51, 4.506, 17.207], [7.529, 10.095, 19.093], [5.702, 4.052, 12.037], [4.16, 2.008, 16.002], [0.738, 8.461, 14.118], [3.289, 8.644, 13.269], [2.633, 3.014, 18.861], [6.772, 3.71, 13.861], [7.233, 10.28, 15.641], [9.157, 0.18, 15.369], [8.13, 0.272, 12.47], [1.379, 8.388, 18.569], [4.538, 0.384, 12.492], [8.14, 7.86, 12.755], [10.4, 2.067, 12.101], [7.957, 2.953, 18.91], [0.285, 6.185, 14.9], [7.547, 8.418, 14.558], [6.199, 8.798, 12.348], [0.891, 10.407, 15.627], [0.004, 4.1, 14.899], [6.239, 10.44, 11.305]]}, "structure_after_r2SCAN": {"cell_angstrom": [10.5, 10.5, 30.0], "elements": "O Si O Si O O O O O O Si O Si O O O O Si O Si O O O Si O O Si O O O O Si Si Si O O Si O Si O O O O O O O Si Si Si O Si O Si Si O Si O O O O Si O Si Si O O O O O O Si O O Hf O O Hf Hf Hf Hf O Hf O O Hf O Hf Hf Hf Hf O Hf O O O Hf O O Hf Hf O O O O O O O O O O O Hf Hf O O O O O Hf O Hf Hf O Hf Hf O O O Hf O O O O O O O Hf O O O O O O O O O O O O Ce O O O Po Ce O O Ce O Po O O Po O O Ce O Po", "tags": "011100111010010010100100011001100000111000110001110100000111101111111011211212222112122221111221122112222122121211212221211211122221121111121211111111111111111111111111", "positions_angstrom": [[3.092, 1.121, 7.77], [0.556, 9.454, 10.329], [5.295, 5.746, 10.041], [5.408, 5.048, 15.844], [2.183, 6.984, 5.978], [3.866, 6.94, 8.019], [1.685, 2.075, 9.929], [10.042, 8.37, 9.684], [1.196, 8.825, 11.653], [9.058, 6.115, 8.688], [1.777, 8.096, 12.967], [5.565, 9.463, 7.611], [1.804, 0.98, 8.735], [0.235, 6.091, 10.735], [3.583, 2.873, 5.956], [0.832, 9.074, 6.617], [7.548, 4.511, 10.257], [8.568, 6.41, 7.177], [1.809, 10.01, 9.462], [7.041, 9.083, 8.173], [3.903, 4.361, 8.252], [1.899, 6.47, 12.675], [1.005, 6.893, 8.29], [4.42, 4.039, 6.738], [9.868, 6.897, 6.288], [4.542, 6.4, 15.987], [1.034, 3.313, 16.158], [9.535, 0.22, 5.609], [8.294, 2.97, 8.238], [4.772, 9.653, 15.191], [2.734, 0.698, 17.1], [8.001, 0.454, 6.142], [0.483, 0.132, 6.344], [3.167, 1.306, 6.164], [6.786, 10.088, 5.404], [8.024, 4.979, 6.554], [3.868, 9.976, 13.828], [6.893, 6.055, 12.277], [9.16, 1.076, 11.529], [7.524, 7.674, 7.419], [7.779, 2.079, 5.963], [0.487, 0.898, 7.79], [7.015, 9.029, 9.768], [1.557, 4.03, 11.702], [7.997, 10.326, 7.671], [5.934, 3.531, 6.945], [3.774, 6.914, 6.374], [8.495, 3.323, 9.784], [0.702, 2.889, 10.949], [10.007, 0.138, 10.555], [7.532, 3.424, 6.887], [2.651, 0.375, 14.398], [3.947, 5.738, 9.126], [5.308, 9.598, 6.014], [4.627, 8.132, 5.663], [0.841, 7.464, 6.766], [4.285, 0.281, 5.597], [8.124, 1.996, 10.663], [8.061, 6.819, 18.786], [10.371, 6.081, 18.778], [9.098, 6.075, 17.716], [4.343, 5.45, 5.91], [10.324, 6.817, 9.376], [6.294, 5.063, 11.138], [10.075, 3.575, 10.004], [0.248, 9.923, 17.766], [6.282, 1.641, 14.76], [2.756, 5.845, 10.198], [8.342, 4.708, 17.501], [1.712, 0.873, 5.532], [1.657, 5.595, 11.332], [5.152, 8.239, 20.924], [3.77, 2.838, 22.696], [6.387, 8.062, 19.283], [4.965, 0.763, 20.267], [8.971, 8.084, 24.651], [4.319, 8.23, 16.677], [10.268, 2.833, 24.279], [2.356, 8.085, 23.178], [5.02, 2.833, 24.281], [6.491, 9.833, 22.889], [6.609, 1.24, 19.249], [0.15, 2.945, 19.109], [9.02, 6.332, 22.693], [9.016, 9.819, 20.607], [8.97, 1.086, 24.651], [10.267, 6.332, 24.279], [10.269, 9.832, 24.28], [7.604, 1.083, 23.175], [1.403, 4.537, 19.263], [2.543, 8.014, 21.04], [3.819, 2.623, 20.572], [5.973, 0.945, 17.38], [9.02, 9.832, 22.694], [3.722, 8.086, 24.654], [6.786, 4.495, 18.847], [2.179, 10.02, 19.338], [3.721, 4.59, 24.655], [2.355, 4.586, 23.179], [3.896, 6.526, 20.546], [9.632, 6.882, 16.422], [0.912, 4.583, 24.701], [3.721, 1.086, 24.654], [8.971, 4.585, 24.652], [1.242, 6.335, 22.89], [5.572, 3.116, 19.726], [9.021, 2.834, 22.693], [6.164, 8.082, 24.699], [4.844, 3.892, 14.744], [6.493, 2.833, 22.89], [2.527, 3.039, 15.585], [5.019, 9.832, 24.28], [1.164, 1.198, 18.642], [7.813, 7.987, 21.054], [6.163, 1.083, 24.702], [2.266, 8.414, 16.628], [1.242, 2.834, 22.892], [1.242, 9.835, 22.891], [7.606, 4.583, 23.176], [10.249, 0.833, 20.21], [2.354, 1.085, 23.18], [9.26, 6.375, 20.615], [2.943, 4.559, 20.941], [7.604, 8.084, 23.176], [3.708, 9.741, 20.593], [0.024, 4.712, 20.867], [4.22, 8.452, 18.713], [3.77, 9.834, 22.696], [5.018, 6.332, 24.279], [6.491, 6.333, 22.889], [3.771, 6.336, 22.695], [7.916, 4.683, 20.785], [7.842, 1.139, 21.082], [0.913, 8.084, 24.703], [0.481, 1.893, 16.74], [2.615, 1.1, 21.149], [9.271, 2.838, 20.522], [6.287, 8.488, 17.215], [9.343, 6.028, 13.592], [0.913, 1.083, 24.703], [2.57, 6.257, 19.036], [6.163, 4.582, 24.701], [5.616, 6.083, 19.515], [10.26, 8.22, 20.324], [1.176, 4.552, 17.197], [6.869, 5.2, 15.113], [5.514, 4.248, 17.249], [7.534, 9.855, 19.199], [5.674, 3.836, 12.009], [4.16, 1.82, 16.113], [0.745, 8.326, 14.174], [3.286, 8.559, 13.271], [2.645, 2.775, 18.964], [6.698, 3.488, 13.88], [7.224, 10.102, 15.767], [9.18, -0.065, 15.445], [8.128, 0.21, 12.435], [1.396, 8.155, 18.699], [4.654, 0.276, 12.664], [8.091, 7.622, 12.824], [10.359, 2.046, 12.091], [7.96, 2.699, 19.005], [0.281, 5.986, 14.944], [7.53, 8.206, 14.597], [6.224, 8.628, 12.318], [0.908, 10.207, 15.747], [0.024, 3.931, 15.001], [6.251, 10.306, 11.366]]}, "run_times": ["melt and quench of 2 cells with the learned potential PET-MAD, 64 runs (168 atoms): 2,161 to 6,933 s each on 4 vCPUs (AMD EPYC, Intel Xeon).", "r²SCAN relaxation, 127 runs (168 atoms): 713 to 6,654 s each on 16 vCPUs (AMD EPYC, Intel Xeon).", "HSE06 single point, 4 runs (168 atoms): 959 to 1,657 s each on 16 vCPUs (AMD EPYC, Intel Xeon).", "r²SCAN relaxation, with no result as it passed its time limit: 21,604 s on 16 vCPUs (Intel Xeon)."]}